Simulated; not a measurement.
{"formula": "CrC6O6", "space_group": "Pnma", "property": "relaxed structure and ground state", "method": {"name": "SCAN", "program": "VASP 6.6.1", "in_general": "The crystal is relaxed with density functional theory in VASP, a plane-wave PAW code, using SCAN, a meta-GGA functional, with spin. DFT starts from a learned potential's guess (PET-MAD or PET-OMat) where that lies near the starting structure, and from the starting structure too where the guess goes far. A few collinear magnetic orders are tried wherever a moment survives, and the relaxation keeps the starting symmetry unless such an order lowers it. All this is at 0 K, for perfectly ordered crystals, without zero-point energy, spin–orbit coupling, a Hubbard U or long-range dispersion forces. VASP gives the energies, forces and stresses, and our own optimiser moves the atoms and the cell, with the stress corrected for the finite cutoff."}, "structure": {"cell": {"a": 11.512, "b": 10.942, "c": 6.215}, "sites": [["Cr", "4c", 0.1291, 0.25, 0.0544], ["C", "4c", 0.0412, 0.25, 0.7976], ["C", "4c", 0.2183, 0.25, 0.3092], ["C", "8d", 0.0304, 0.1288, 0.1703], ["C", "8d", 0.2255, 0.1264, 0.9374], ["O", "4c", 0.2721, 0.25, 0.4639], ["O", "4c", 0.4889, 0.25, 0.8587], ["O", "8d", 0.0304, 0.5562, 0.7608], ["O", "8d", 0.2179, 0.551, 0.3661]], "relaxed_in": "SCAN", "starting_structure": "a calculated one from the Materials Project", "before_relaxation": {"space_group": "Pnma", "cell": {"a": 11.506, "b": 10.864, "c": 6.204}, "sites": [["Cr", "4c", 0.1278, 0.25, 0.0609], ["C", "4c", 0.0393, 0.25, 0.804], ["C", "4c", 0.2177, 0.25, 0.3158], ["C", "8d", 0.0295, 0.1273, 0.1773], ["C", "8d", 0.224, 0.1256, 0.9426], ["O", "4c", 0.2726, 0.25, 0.4712], ["O", "4c", 0.4864, 0.25, 0.8535], ["O", "8d", 0.0311, 0.5528, 0.7538], ["O", "8d", 0.2192, 0.5491, 0.3697]]}}, "values": {"volume_Å3_per_atom": 15.06, "density_g_per_cm3": 1.87, "formation_energy_eV_per_atom": -0.77, "band_gap_eV": 3.91, "least_direct_gap_eV": 3.91, "magnetic_order": "none"}, "notes_on_the_results": {"notes": ["Relaxed CrC₆O₆: space group Pnma, 52 atoms in the primitive cell, 15.06 Å³ per atom, 1.87 g/cm³", "Neighbours: Cr has 6 C at 1.89 Å [CrC₆ octahedron]. C1, C2, C3 and C4 have 1 O at 1.14 Å and 1 Cr at 1.89 Å (O–C–Cr 179 to 180°). O1, O2, O3 and O4 have 1 C at 1.14 Å.", "The strongest bonds, judged by their lengths, form separate CrC₆O₆ groups, and the shortest contact between those is C–O at 3.16 Å.", "DFT ends in this structure both from the starting structure and from a learned potential's guess.", "Formation energy: −0.770 eV per atom, from antiferromagnetic bcc Cr (space group Im-3m), graphite (space group P6_3/mmc) and O₂ molecules.", "Magnetism: no moments survive from a start with parallel spins.", "Band gap (SCAN): 3.91 eV, direct, at Γ."]}, "run_times": {"this_calculation": ["The learned potential PET-OMat, first guess at the structure, which DFT may not use (52 atoms): 15 s on 4 vCPUs (AMD EPYC).", "VASP, SCAN single point, 2 runs (52 atoms, spin-polarised, light settings): 16 min (12 k-points) and 21 min (8 k-points) on 16 vCPUs (AMD EPYC).", "The learned potential PET-OMat, finite-difference Hessian to precondition DFT's relaxation, 4 runs (52 atoms): 12 to 18 s each on 4 vCPUs, summing to 64 s.", "VASP, SCAN relaxation, 3 runs (52 atoms): from 39 min (4 k-points, 8 steps) to 97 min (12 k-points, 10 steps) on 16 vCPUs (AMD EPYC), summing to 3.8 h.", "VASP, SCAN relaxation (52 atoms, 45 k-points, 3 steps): 36 min on 32 vCPUs (Intel Xeon).", "VASP, SCAN single point with band energies (52 atoms, 16 k-points, bands at 60 k-points): 1.8 h on 16 vCPUs (AMD EPYC).", "Together these used 119 vCPU-hours."]}}